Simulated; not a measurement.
{"formula": "Cu2ZnGeS4", "space_group": "I-4", "property": "point defect", "of": {"defect": "Fe on Zn's site"}, "method": {"name": "DD-RSH-CAM supercell at one k-point, with the atoms held where r²SCAN left them after a search in PBEsol, and corrected for its size", "program": "VASP 6.6.1, with our DFT code for the band gap and the permittivities, and pydefect 0.10.1 for the correction", "known_error": "Only four levels of V to Ni in semiconductors were checked, which were 0.5 eV from measured ones on average and up to 1.2."}, "notes": ["Charges from +2 to −2 were calculated, in a supercell of 48 atoms whose images lie 9.9 Å apart. There, at one mean-value k-point, away from Γ, VASP relaxed 22 defect structures with PBEsol, and then, with r²SCAN, the best at each charge that the defect held. A relaxation stops, often at its first step in the second functional, once it is predicted to gain under 4 meV more in the first or 8 meV in the second, and that gain is counted. One that runs out of steps may have up to 50 meV left. The size correction (after Kumagai and Oba) uses a static permittivity of 10.3 to 10.7 by axis.", "Where Fe has a partly filled d or f shell, its levels are less sure, since its structures and spins are r²SCAN's, and a hybrid too can misplace such a shell.", "An electron that might trap itself beside it wasn't sought. Only the nearest neighbours are listed, so longer bonds may be left out.", "The remaining notes are on the crystal's structure and ground state.", "r²SCAN puts Cu's and Ag's filled d levels too high, so such a compound's gap is typically 0.6 to 1.1 eV too narrow, and can close."], "caution": "Some of these results are doubtful; see the notes after them.", "structure": {"cell": {"a": 5.308, "c": 10.526}, "sites": [["Cu", "2a", 0, 0, 0], ["Cu", "2c", 0, 0.5, 0.25], ["Zn", "2b", 0, 0, 0.5], ["Ge", "2d", 0, 0.5, 0.75], ["S", "8g", 0.2423, 0.2501, 0.8729]], "relaxed_in": "r²SCAN", "starting_structure": "a calculated one from the Materials Cloud three-dimensional crystals database, as copied in the data set Massive Atomic Diversity"}, "values": {"host_band_gap_eV": 2.42, "stable_charges": [1, 0], "transition_levels": [{"charges": "+1/0", "above_valence_band_eV": 0.1, "below_conduction_band_eV": 2.32}]}, "ground_state": {"method": "r²SCAN", "program": "our DFT code", "energy_above_hull_meV_per_atom": 0, "magnetic_order": "none"}, "notes_on_the_results": {"notes": ["VASP then ran DD-RSH-CAM on four of the defect's structures and on the perfect cell, with the atoms held. Those are the states that were stable in r²SCAN or might become so, and the hybrid hasn't tested any other charge. The valence-band top is the perfect cell's highest level, moved by r²SCAN's step from its k-point to the true top, and the gap of 2.4 eV is DD-RSH-CAM's by our DFT code. DD-RSH-CAM's share of exact exchange falls from 100% at short range to 12% at long range, which is the inverse of the crystal's electronic permittivity, and is half way between at 0.4 Å. In our tests DD-RSH-CAM gives Cu₂O its measured gap, but makes those of CuCl, CuBr and CuI 0.5 to 0.8 eV too wide.", "As the Fermi level rises through the gap, the defect's charge goes from +1 to 0. (+1/0) lies 0.10 eV above the valence-band top and 2.32 eV below the conduction-band bottom. No negative state was found to be stable in the gap (though the crossing (0/−1) lies only 0.41 eV inside the conduction band).", "Counting from the valence-band top, the study from r²SCAN's energies, in HSE06's gap of 1.9 eV, has (+1/0) at 0.43 eV; (0/−1) at 1.73 eV. That puts (+1/0) 1.47 eV and (0/−1) 0.18 eV below HSE06's conduction-band bottom.", "At a charge of 0, with four unpaired electrons and 97% of the atoms' spin on one Fe, it has 4 S at 2.31 Å, where Zn had 4 S at 2.33 Å. At a charge of +1, with five unpaired electrons and 88% of the atoms' spin on one Fe, it has 4 S at 2.31 Å, where Zn had 4 S at 2.33 Å.", "At a charge of −1, DD-RSH-CAM leaves a force of 0.8 eV/Å, net of any in the perfect cell, on an atom of a localised state that misses being stable by 0.41 eV, so that state might gain up to some tenths of an eV by relaxing.", "The level (+1/0) lies so near the valence-band top that the charge +1 may not be stable."]}, "run_times": {"this_property": ["Our DFT code, r²SCAN DFPT permittivity and Born charges with their ground state (8 atoms, 144 k-points, 9×9×9 k-mesh for the density and further k-points of its own for the field's response): 36 s on 16 vCPUs (AMD EPYC).", "Our DFT code, RPA@r²SCAN dielectric matrix at one q-point with its ground state (8 atoms, 4 k-points, 1,331 empty bands, 150 eV screening cutoff): 18 s on 16 vCPUs (AMD EPYC).", "Our DFT code, DD-RSH-CAM single point (8 atoms, 5×5×5 k-mesh): 50 s on 16 vCPUs (AMD EPYC).", "Our DFT code, DD-RSH-CAM's screened stand-in single point with band energies (8 atoms, 5×5×5 k-mesh, bands at 1 k-point): 72 s on 16 vCPUs (AMD EPYC).", "Our DFT code, r²SCAN single point (8 atoms, 75 k-points): 6 s on 4 vCPUs (AMD EPYC).", "Our DFT code, HSE06 single point with band energies (8 atoms, 5×5×5 k-mesh, bands at 1 k-point): 59 s on 16 vCPUs (AMD EPYC).", "Our DFT code, r²SCAN single point with band energies (8 atoms, 128 k-points, bands at 4 k-points): 8 s on 4 vCPUs (AMD EPYC).", "Our DFT code, r²SCAN DFPT Γ-point phonons, permittivity and Born charges with their ground state (8 atoms, 144 k-points, 9×9×9 k-mesh for the density and further k-points of its own for the field's response): 57 s on 16 vCPUs (AMD EPYC).", "pydefect, finite-size charge corrections, 26 runs: 2 to 4 s each on 4 vCPUs (AMD EPYC), summing to 65 s.", "Its runs, timed or not, include those on the perfect crystal, and the semilocal search for the defect's structures."]}}